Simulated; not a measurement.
{"title": "Infrared bands before and after a step. Co-reactant's ligand exchange, on α-cristobalite SiO₂(101) with 4.9 single silanols per nm²: first Hf(OMe)₄ monomer binds at O–H and loses OMe as MeOH; and in this step H₂O replaces the grafted group's OMe with OH, releasing MeOH", "sort": "co-reactant's ligand exchange", "process": "Steps of this sort occur in a co-reactant's half-cycle of atomic layer deposition. These molecules and this surface are one of many combinations that were calculated for comparison, and need not be a working process.", "equation": "O–Hf(OMe)₃* + H₂O → O–Hf(OH)(OMe)₂* + MeOH", "notation": "A star marks what is bound to the surface. The atoms before a grafted atom count the surface's hydrogens that its ligands have taken, and it may be bonded to more. OMe is methoxo.", "surface": "α-cristobalite SiO₂(101) with 4.9 single silanols per nm², carrying the product of O–H* + Hf(OMe)₄ → O–Hf(OMe)₃* + MeOH. Its Hf atom is bonded to one O and one OH of the face's own", "molecules": ["Hf(OMe)₄, tetramethoxohafnium", "H₂O, water", "MeOH, methanol"], "series": [{"series": "on several surfaces: first Hf(OMe)₄ monomer binds at X–H and loses OMe as MeOH; and in this step H₂O replaces the grafted group's OMe with OH, releasing MeOH", "what_changes": "the surface", "here": "α-cristobalite SiO₂(101) with 4.9 single silanols per nm²"}, {"series": "on α-cristobalite SiO₂(101) with 4.9 single silanols per nm²: first M(OMe)₄ binds at O–H and loses OMe as MeOH; and in this step H₂O replaces the grafted group's OMe with OH, releasing MeOH", "what_changes": "the central atom M", "here": "Hf"}, {"series": "on α-cristobalite SiO₂(101) with 4.9 single silanols per nm²: first HfL₄ binds at O–H and loses L as HL; and in this step H₂O replaces the grafted group's L with OH, releasing HL", "what_changes": "the ligand L", "here": "OMe"}, {"series": "on α-cristobalite SiO₂(101) with 4.9 single silanols per nm²: first Hf(OMe)₄ monomer binds at O–H and loses OMe as MeOH; and in this step HY replaces the grafted group's OMe with Y, releasing MeOH", "what_changes": "the molecule HY", "here": "H₂O"}], "method": {"structures": "The slab was cut from the bulk crystal, with two sheets of tetrahedra. Its lowest layers are held at the bulk's places, and their cut bonds are capped with H. Its top was annealed with the learned potential PET-MAD-S 1.6, and r²SCAN+rVV10 then chose among several forms. The cell has r²SCAN+rVV10's own lattice constants. A learned potential (or in a few steps a rule) proposed the step's product, and r²SCAN+rVV10 in our DFT code relaxed it and the surface before the step. Lower forms may exist. The periodic cell is 12.86 by 12.86 Å at 99°, with about 10 Å of vacuum along z. For this record each method relaxed all but the 40 held atoms again, in that same cell, by our quasi-Newton optimiser on VASP's forces, to 0.015 eV/Å unless a doubt says otherwise.", "dft": "Plane-wave PAW DFT in VASP 6.6.1, with a cutoff of 520 eV, the Γ point alone, Gaussian smearing of 0.01 eV, a dipole correction, and no spin unless a note says so. A value is r²SCAN+rVV10's unless it names another method.", "vibrations": "Each method's force constants are from central differences of its forces, at ±0.03 Å, or ±0.015 Å for an H on C, N, O, F or another H. Only the atoms whose positions are listed move: the added and the reacting groups, some other groups whose bond to H the step stretches, shortens or turns, and some of the atoms that hold them. The others are held in place, and atoms that a translation of the slab relates share their constants.", "bands": "A band gathers nearby modes with one assignment, and gives their summed intensity and their mean wavenumber, weighted by the intensities of r²SCAN+rVV10's modes. Another method's modes, and those with every moving H replaced by D, are matched by overlap, and left out where that is poor. Modes under 300 cm⁻¹ aren't given, nor the slab's own, nor most that are dark because like groups move out of phase. A band's coupling is the kinetic energy that the held neighbours would have as free masses, as a share of its own. It's stated from 4%, where the band is less sure, and the band is left out from 8%, or from 30% for a ligand's own motion. Some that are given still lie among the slab's own phonons, and would mix with them.", "assignments": "Our code makes the assignments, by each bond's share of the potential energy and the bends' kinetic energies. Shares are rough for bends, and for bonds in a ring or a bridge, so a name with a share under half is unsure too. “On” lists a group's bonded neighbours, and a dash says nothing of a bond's order. Symmetric and antisymmetric compare a bridge's bonds to like atoms, and otherwise the like bonds of the atom that is named first. A skeletal bend changes the directions of the named atom's bonds to heavy atoms. Its share is scaled down above 1100 cm⁻¹, where such motion is mostly recoil. A force constant is the Cartesian one between the bond's two atoms, along the bond, and not a valence one.", "intensities": "An intensity is the usual double-harmonic one, per mole of cells, for only the named directions of the field. The normal one is from the slope of the whole cell's dipole, so it includes the slab's screening, and is that for a field in the vacuum. That slope is found from the forces in fields of ±0.1 V/Å in PBEsol, and otherwise from the displacements. The in-plane one sums both directions, from PBEsol's Born charges by perturbation theory, with no dipole correction. These are rough on so few k-points, and what their sum misses zero by is taken off the slab's own heavy atoms. ", "anharmonicity": "“With anharmonicity” is an estimate for stretches of H, which takes each bond as a Morse oscillator whose exponent is from DFT's forces at ±0.06 Å, with one exponent for all of a carbon's H. It's rough for hydrogen-bonded groups."}, "known_errors": ["Against 27 measured bands of groups on oxides and nitrides, mostly as powders or films, r²SCAN+rVV10's wavenumbers (with anharmonicity for stretches of H, and otherwise harmonic) are a median 1.5% off, or 27 cm⁻¹, with 11 too high. 25 are within 6%, and the worst is 9% off. Of 24 differences of 20 cm⁻¹ or more between like bands, 19 have the right sign, and their median error is 60%. 2 more measured bands couldn't be matched with a calculated one. 1 hadn't finished, and couldn't turn the verdict. That missed our marks, which were a median of 2.5%, nine in ten within 6%, four signs in five, and differences to 50%.", "Intensities weren't checked on surfaces. In 21 measured bands of 8 small gases, r²SCAN+rVV10's are a median 18% off, and lie between 0.7 and 1.6 times the measured ones, which are themselves unsure by 10 to 20%.", "On 10 structures, letting one more shell of atoms move moved the bands above 1200 cm⁻¹ by a median of under 0.1% (at most 0.9%), and moved or split the lower ones by a median 0.7% (at most 7.4%). The former's intensities of over 10 km/mol changed by a median of under 1% (at most 87%).", "On 10 structures, a cutoff of 800 eV with finer grids (or on a metal a finer k-mesh and semicore shells) moved the bands above 1200 cm⁻¹ by a median 0.4% (at most 0.9%), and moved or split the lower ones by a median 0.2% (at most 2.1%). The former's intensities of over 10 km/mol changed by a median 3% (at most 25%).", "Wavenumbers are unscaled, and are for this one structure at rest, with its periodic images moving in phase. Overtones, Fermi resonances, line widths, temperature, other conformers and sites, and coupling to groups that are held are all left out."], "before_the_step": {"moving_atoms": "HfSi₂C₃H₁₀O₅", "modes_given": "32 of 63", "bands": [{"assignment": "O–H stretch of OH on Hf and Si", "at": "O105", "modes": 1, "harmonic_per_cm": {"r²SCAN+rVV10": 3684, "rev-vdW-DF2": 3567, "PBEsol": 3490}, "with_anharmonicity_per_cm": 3490, "harmonic_with_D_per_cm": 2681, "bond_Å": {"r²SCAN+rVV10": 0.969, "rev-vdW-DF2": 0.98, "PBEsol": 0.985}, "force_constant_eV_per_Å2": 46.0}, {"assignment": "antisymmetric C–H stretch of CH₃ on O", "at": "C113 C118 C123", "modes": 6, "harmonic_per_cm": {"r²SCAN+rVV10": 3063, "rev-vdW-DF2": 2975, "PBEsol": 2988}, "range_per_cm": [3053, 3075], "with_anharmonicity_per_cm": 2931, "harmonic_with_D_per_cm": 2272, "normal_intensity_km_per_mol": {"r²SCAN+rVV10": 41, "rev-vdW-DF2": 39, "PBEsol": 24}, "in_plane_intensity_km_per_mol": {"PBEsol": 97}, "bond_Å": {"r²SCAN+rVV10": 1.095, "rev-vdW-DF2": 1.104, "PBEsol": 1.106}, "force_constant_eV_per_Å2": 29.2}, {"assignment": "symmetric C–H stretch of CH₃ on O", "at": "C113 C118 C123", "modes": 3, "harmonic_per_cm": {"r²SCAN+rVV10": 2987, "rev-vdW-DF2": 2906, "PBEsol": 2914}, "range_per_cm": [2985, 2991], "with_anharmonicity_per_cm": 2855, "harmonic_with_D_per_cm": 2138, "normal_intensity_km_per_mol": {"r²SCAN+rVV10": 82, "rev-vdW-DF2": 76, "PBEsol": 92}, "in_plane_intensity_km_per_mol": {"PBEsol": 140}, "bond_Å": {"r²SCAN+rVV10": 1.095, "rev-vdW-DF2": 1.104, "PBEsol": 1.106}, "force_constant_eV_per_Å2": 29.1}, {"assignment": "antisymmetric deformation of CH₃ on O", "at": "C113 C118 C123", "modes": 6, "harmonic_per_cm": {"r²SCAN+rVV10": 1487, "rev-vdW-DF2": 1442, "PBEsol": 1423}, "range_per_cm": [1485, 1489], "harmonic_with_D_per_cm": 1073, "normal_intensity_km_per_mol": {"r²SCAN+rVV10": 9.9, "rev-vdW-DF2": 9.0, "PBEsol": 6.3}, "in_plane_intensity_km_per_mol": {"PBEsol": 20}}, {"assignment": "umbrella of CH₃ on O", "at": "C113 C118 C123", "modes": 3, "harmonic_per_cm": {"r²SCAN+rVV10": 1468, "rev-vdW-DF2": 1427, "PBEsol": 1406}, "range_per_cm": [1466, 1473], "harmonic_with_D_per_cm": 1099, "normal_intensity_km_per_mol": {"r²SCAN+rVV10": 0.5, "rev-vdW-DF2": 0.9, "PBEsol": 0.4}}, {"assignment": "O–C stretch of CH₃ on O", "at": "C118", "share_percent": 76, "mixed_with": "Hf–O stretch of O on C and Hf (20%)", "modes": 1, "harmonic_per_cm": {"r²SCAN+rVV10": 1207, "rev-vdW-DF2": 1174, "PBEsol": 1210}, "harmonic_with_D_per_cm": 1204, "normal_intensity_km_per_mol": {"r²SCAN+rVV10": 160, "rev-vdW-DF2": 150, "PBEsol": 170}, "in_plane_intensity_km_per_mol": {"PBEsol": 150}, "bond_Å": {"r²SCAN+rVV10": 1.398, "rev-vdW-DF2": 1.405, "PBEsol": 1.395}, "force_constant_eV_per_Å2": 23.3}, {"assignment": "rock of CH₃ on O", "at": "C113 C118 C123", "modes": 6, "harmonic_per_cm": {"r²SCAN+rVV10": 1180, "rev-vdW-DF2": 1142, "PBEsol": 1133}, "range_per_cm": [1172, 1185], "by_field_per_cm": {"normal": 1184, "in_plane": 1179}, "harmonic_with_D_per_cm": 913}, {"assignment": "O–C stretch of CH₃ on O", "at": "C113", "modes": 1, "harmonic_per_cm": {"r²SCAN+rVV10": 1108, "rev-vdW-DF2": 1075, "PBEsol": 1104}, "bond_Å": {"r²SCAN+rVV10": 1.415, "rev-vdW-DF2": 1.422, "PBEsol": 1.413}, "force_constant_eV_per_Å2": 21.3}, {"assignment": "O–C stretch of CH₃ on O", "at": "C123", "modes": 1, "harmonic_per_cm": {"r²SCAN+rVV10": 1066, "rev-vdW-DF2": 1035, "PBEsol": 1067}, "harmonic_with_D_per_cm": 1047, "normal_intensity_km_per_mol": {"r²SCAN+rVV10": 1.9, "rev-vdW-DF2": 0.5, "PBEsol": 3.3}, "bond_Å": {"r²SCAN+rVV10": 1.424, "rev-vdW-DF2": 1.431, "PBEsol": 1.422}, "force_constant_eV_per_Å2": 20.4}, {"assignment": "Si–O stretch of O on Hf and Si", "at": "O98", "share_percent": 54, "mixed_with": "Hf–O stretch of O on Hf and Si (17%); O–C stretch of CH₃ on O (16%)", "modes": 1, "harmonic_per_cm": {"r²SCAN+rVV10": 1040, "rev-vdW-DF2": 1006, "PBEsol": 1021}, "harmonic_with_D_per_cm": 1035, "bond_Å": {"r²SCAN+rVV10": 1.603, "rev-vdW-DF2": 1.616, "PBEsol": 1.614}, "force_constant_eV_per_Å2": 27.4}, {"assignment": "bend of OH on Hf and Si", "at": "O105", "modes": 1, "harmonic_per_cm": {"r²SCAN+rVV10": 973, "rev-vdW-DF2": 947, "PBEsol": 913}}, {"assignment": "Si–O stretch of OH on Hf and Si", "at": "O105", "modes": 1, "harmonic_per_cm": {"r²SCAN+rVV10": 853, "rev-vdW-DF2": 821, "PBEsol": 835}, "harmonic_with_D_per_cm": 858, "bond_Å": {"r²SCAN+rVV10": 1.665, "rev-vdW-DF2": 1.679, "PBEsol": 1.673}, "force_constant_eV_per_Å2": 20.3}, {"assignment": "symmetric Hf–O stretch of O on C and Hf", "at": "O119", "share_percent": 78, "mixed_with": "O–C stretch of CH₃ on O (20%)", "coupling_percent": 10, "modes": 1, "harmonic_per_cm": {"r²SCAN+rVV10": 504, "rev-vdW-DF2": 494, "PBEsol": 500}, "harmonic_with_D_per_cm": 479, "bond_Å": {"r²SCAN+rVV10": 1.926, "rev-vdW-DF2": 1.935, "PBEsol": 1.928}, "force_constant_eV_per_Å2": 23.1}], "strongest_left_out_for_their_coupling": ["antisymmetric Hf–O stretch of O on C and Hf", "bend of OH on Hf and Si", "Hf–O stretch of O on C and Hf", "skeletal bend at Hf on five O", "Hf–O stretch of OH on Hf and Si", "Hf–O stretch of O on Hf and Si"], "positions_Å": "Si74 1.25 10.60 11.10; Si81 5.08 12.32 11.45; O98 1.51 11.20 12.56; H102 5.26 10.85 13.19; O105 4.75 11.63 12.93; Hf112 2.72 11.42 14.08; C113 4.02 14.36 14.28; O114 3.00 13.38 14.21; H115 5.00 13.91 14.42; H116 4.04 14.95 13.36; H117 3.82 15.04 15.12; C118 0.72 11.27 16.68; O119 1.60 11.17 15.60; H120 1.02 10.60 17.48; H121 -0.30 11.01 16.36; H122 0.71 12.30 17.06; C123 3.67 8.73 15.33; O124 3.82 9.74 14.34; H125 3.00 9.07 16.14; H126 3.24 7.82 14.89; H127 4.64 8.48 15.76"}, "after_the_step": {"moving_atoms": "HfSi₂C₂H₈O₅", "modes_given": "26 of 54", "bands": [{"assignment": "O–H stretch of OH on Hf", "at": "O128", "modes": 1, "harmonic_per_cm": {"r²SCAN+rVV10": 3814, "rev-vdW-DF2": 3693, "PBEsol": 3716}, "with_anharmonicity_per_cm": 3630, "harmonic_with_D_per_cm": 2776, "bond_Å": {"r²SCAN+rVV10": 0.962, "rev-vdW-DF2": 0.972, "PBEsol": 0.972}, "force_constant_eV_per_Å2": 49.9}, {"assignment": "O–H stretch of OH on Hf and Si", "at": "O105", "modes": 1, "harmonic_per_cm": {"r²SCAN+rVV10": 3695, "rev-vdW-DF2": 3575, "PBEsol": 3534}, "with_anharmonicity_per_cm": 3504, "harmonic_with_D_per_cm": 2690, "bond_Å": {"r²SCAN+rVV10": 0.969, "rev-vdW-DF2": 0.979, "PBEsol": 0.983}, "force_constant_eV_per_Å2": 46.3}, {"assignment": "antisymmetric C–H stretch of CH₃ on O", "at": "C113 C118", "modes": 4, "harmonic_per_cm": {"r²SCAN+rVV10": 3059, "rev-vdW-DF2": 2975, "PBEsol": 2987}, "range_per_cm": [3054, 3064], "with_anharmonicity_per_cm": 2927, "harmonic_with_D_per_cm": 2270, "normal_intensity_km_per_mol": {"r²SCAN+rVV10": 28, "rev-vdW-DF2": 25, "PBEsol": 19}, "in_plane_intensity_km_per_mol": {"PBEsol": 62}, "bond_Å": {"r²SCAN+rVV10": 1.095, "rev-vdW-DF2": 1.104, "PBEsol": 1.106}, "force_constant_eV_per_Å2": 29.1}, {"assignment": "symmetric C–H stretch of CH₃ on O", "at": "C113 C118", "modes": 2, "harmonic_per_cm": {"r²SCAN+rVV10": 2984, "rev-vdW-DF2": 2908, "PBEsol": 2913}, "with_anharmonicity_per_cm": 2852, "harmonic_with_D_per_cm": 2136, "normal_intensity_km_per_mol": {"r²SCAN+rVV10": 59, "rev-vdW-DF2": 57, "PBEsol": 65}, "in_plane_intensity_km_per_mol": {"PBEsol": 95}, "bond_Å": {"r²SCAN+rVV10": 1.095, "rev-vdW-DF2": 1.104, "PBEsol": 1.106}, "force_constant_eV_per_Å2": 29.1}, {"assignment": "antisymmetric deformation of CH₃ on O", "at": "C113 C118", "modes": 4, "harmonic_per_cm": {"r²SCAN+rVV10": 1487, "rev-vdW-DF2": 1442, "PBEsol": 1423}, "harmonic_with_D_per_cm": 1072, "normal_intensity_km_per_mol": {"r²SCAN+rVV10": 7.6, "rev-vdW-DF2": 6.6, "PBEsol": 4.9}, "in_plane_intensity_km_per_mol": {"PBEsol": 16}}, {"assignment": "umbrella of CH₃ on O", "at": "C113 C118", "modes": 2, "harmonic_per_cm": {"r²SCAN+rVV10": 1473, "rev-vdW-DF2": 1429, "PBEsol": 1409}, "range_per_cm": [1471, 1475], "harmonic_with_D_per_cm": 1096, "normal_intensity_km_per_mol": {"r²SCAN+rVV10": 0.9, "rev-vdW-DF2": 1.2, "PBEsol": 0.5}, "in_plane_intensity_km_per_mol": {"PBEsol": 2.6}}, {"assignment": "O–C stretch of CH₃ on O", "at": "C118", "share_percent": 77, "mixed_with": "Hf–O stretch of O on C and Hf (19%)", "modes": 1, "harmonic_per_cm": {"r²SCAN+rVV10": 1209, "rev-vdW-DF2": 1177, "PBEsol": 1211}, "harmonic_with_D_per_cm": 1205, "normal_intensity_km_per_mol": {"r²SCAN+rVV10": 160, "rev-vdW-DF2": 160, "PBEsol": 180}, "in_plane_intensity_km_per_mol": {"PBEsol": 160}, "bond_Å": {"r²SCAN+rVV10": 1.398, "rev-vdW-DF2": 1.404, "PBEsol": 1.395}, "force_constant_eV_per_Å2": 23.2}, {"assignment": "rock of CH₃ on O", "at": "C113 C118", "modes": 4, "harmonic_per_cm": {"r²SCAN+rVV10": 1181, "rev-vdW-DF2": 1143, "PBEsol": 1135}, "range_per_cm": [1175, 1184], "harmonic_with_D_per_cm": 914}, {"assignment": "O–C stretch of CH₃ on O", "at": "C113", "modes": 1, "harmonic_per_cm": {"r²SCAN+rVV10": 1107, "rev-vdW-DF2": 1072, "PBEsol": 1103}, "bond_Å": {"r²SCAN+rVV10": 1.415, "rev-vdW-DF2": 1.423, "PBEsol": 1.413}, "force_constant_eV_per_Å2": 21.2}, {"assignment": "Si–O stretch of O on Hf and Si", "at": "O98", "share_percent": 55, "mixed_with": "Hf–O stretch of O on Hf and Si (18%)", "modes": 1, "harmonic_per_cm": {"r²SCAN+rVV10": 1042, "rev-vdW-DF2": 1009, "PBEsol": 1020}, "harmonic_with_D_per_cm": 1040, "bond_Å": {"r²SCAN+rVV10": 1.604, "rev-vdW-DF2": 1.617, "PBEsol": 1.616}, "force_constant_eV_per_Å2": 27.2}, {"assignment": "bend of OH on Hf and Si", "at": "O105", "modes": 1, "harmonic_per_cm": {"r²SCAN+rVV10": 994, "rev-vdW-DF2": 969, "PBEsol": 946}}, {"assignment": "Si–O stretch of OH on Hf and Si", "at": "O105", "modes": 1, "harmonic_per_cm": {"r²SCAN+rVV10": 855, "rev-vdW-DF2": 823, "PBEsol": 832}, "harmonic_with_D_per_cm": 861, "bond_Å": {"r²SCAN+rVV10": 1.666, "rev-vdW-DF2": 1.68, "PBEsol": 1.676}, "force_constant_eV_per_Å2": 20.3}, {"assignment": "bend of OH on Hf", "at": "O128", "coupling_percent": 12, "modes": 1, "harmonic_per_cm": {"r²SCAN+rVV10": 741, "rev-vdW-DF2": 727, "PBEsol": 741}}, {"assignment": "symmetric Hf–O stretch of O on C and Hf", "at": "O119", "share_percent": 74, "mixed_with": "O–C stretch of CH₃ on O (19%)", "coupling_percent": 5, "modes": 1, "harmonic_per_cm": {"r²SCAN+rVV10": 507, "rev-vdW-DF2": 490, "PBEsol": 498}, "harmonic_with_D_per_cm": 477, "bond_Å": {"r²SCAN+rVV10": 1.905, "rev-vdW-DF2": 1.914, "PBEsol": 1.906}, "force_constant_eV_per_Å2": 25.3}, {"assignment": "torsion of OH on Hf", "at": "O128", "coupling_percent": 17, "modes": 1, "harmonic_per_cm": {"r²SCAN+rVV10": 457, "rev-vdW-DF2": 430, "PBEsol": 438}, "harmonic_with_D_per_cm": 350}], "strongest_left_out_for_their_coupling": ["Hf–O stretch of OH on Hf", "Hf–O stretch of O on C and Hf", "bend of OH on Hf and Si", "skeletal bend at Hf on five O", "Hf–O stretch of OH on Hf and Si", "Hf–O stretch of O on Hf and Si"], "positions_Å": "Si74 1.25 10.60 11.09; Si81 5.07 12.33 11.44; O98 1.51 11.21 12.55; H102 5.27 10.86 13.18; O105 4.75 11.64 12.93; Hf112 2.71 11.42 14.07; C113 4.00 14.36 14.29; O114 2.99 13.37 14.22; H115 4.99 13.90 14.41; H116 4.01 14.96 13.38; H117 3.82 15.02 15.15; C118 0.63 11.10 16.60; O119 1.58 11.12 15.57; H120 0.88 10.34 17.34; H121 -0.36 10.88 16.19; H122 0.60 12.08 17.10; O128 3.83 9.73 14.30; H130 3.57 9.13 15.00"}, "difference_spectrum": {"about": "r²SCAN+rVV10's harmonic spectrum of the moving groups alone, after the step less before, for a field along the normal, with Gaussian lines 20 cm⁻¹ wide at half height. These are its largest peaks above 1140 cm⁻¹ that come from the bands given, each as the km/mol of one line of the same height. A band that only shifts makes a loss beside a gain, though one of the two can be too low or too weak to be listed. Gases aren't included. Nor are any groups that were held, whose intensities can change by as much or more, as an adsorbate screens or turns them.", "peaks": [{"per_cm": 3814, "mostly": "O–H stretch of OH on Hf"}, {"per_cm": 3699, "mostly": "O–H stretch of OH on Hf and Si"}, {"per_cm": 3681, "mostly": "O–H stretch of OH on Hf and Si"}, {"per_cm": 3071, "mostly": "antisymmetric C–H stretch of CH₃ on O"}, {"per_cm": 2993, "loss": 30, "mostly": "symmetric C–H stretch of CH₃ on O"}, {"per_cm": 2973, "gain": 4.1, "mostly": "symmetric C–H stretch of CH₃ on O"}, {"per_cm": 1486, "loss": 2.1, "mostly": "antisymmetric deformation of CH₃ on O"}, {"per_cm": 1217, "gain": 13, "mostly": "O–C stretch of CH₃ on O"}, {"per_cm": 1200, "loss": 19, "mostly": "O–C stretch of CH₃ on O"}], "held_groups": "By PBEsol's forces in fields of ±0.1 V/Å, and with each bond as a local mode, the held bonds' stretches' summed normal intensity goes from 574 to 572 km/mol for 6 O–H."}, "run_times": ["r²SCAN+rVV10 relaxation in VASP, after a rough warm-up in PBEsol, 2 runs (124 to 127 atoms): 1,247 to 1,839 s each on 32 vCPUs (AMD EPYC).", "r²SCAN+rVV10 force constants and dipole derivatives by finite differences in VASP, after a rough warm-up in PBEsol, 16 runs (124 to 127 atoms): 1,739 to 8,019 s each on 32 vCPUs (AMD EPYC, Intel Xeon).", "rev-vdW-DF2 relaxation in VASP, after a rough warm-up in PBEsol, 2 runs (124 to 127 atoms): 2,360 to 3,150 s each on 16 vCPUs (AMD EPYC, Intel Xeon).", "rev-vdW-DF2 force constants and dipole derivatives by finite differences in VASP, after a rough warm-up in PBEsol, 10 runs (124 to 127 atoms): 1,445 to 14,425 s each on 16 vCPUs (AMD EPYC).", "PBEsol relaxation in VASP, after a rough warm-up in PBEsol, 2 runs (124 to 127 atoms): 1,955 to 2,156 s each on 16 vCPUs (AMD EPYC).", "PBEsol force constants and dipole derivatives by finite differences in VASP, after a rough warm-up in PBEsol, 10 runs (124 to 127 atoms): 692 to 4,404 s each on 16 vCPUs (AMD EPYC, Intel Xeon).", "PBEsol Born charges by perturbation theory in VASP, after a rough warm-up in PBEsol, 2 runs (124 to 127 atoms): 7,027 to 11,908 s each on 16 vCPUs (AMD EPYC).", "PBEsol forces in two fields along the normal in VASP, after a rough warm-up in PBEsol, 2 runs (124 to 127 atoms): 412 to 414 s each on 16 vCPUs (Intel Xeon)."]}